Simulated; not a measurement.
{"property": "XPS core-level shifts at a defect", "host": "diamond", "formula": "C", "space_group": "Fd-3m", "defect": "Pt on a site of C", "symbol": "Pt_C(+2)", "charge": 2, "series": ["Core-level shifts of the host's atoms around a guest on a site of C in diamond"], "method": "Every value is calculated by DFT, and not measured, in the plane-wave PAW program VASP 6.6.1. The cell has 216 sites, on a lattice from r²SCAN in our DFT code, with one mean-value k-point, a cutoff of 410 eV and the PAW files C and Pt. The start is the lowest state of this charge in an earlier search of many sites, shapes and spins, in r²SCAN and HSE06. Its relaxation is in the meta-GGA r²SCAN, as a closed shell. That state's bonds, charges and core levels are used to choose at most three atoms, within 5.5 Å of the defect. On that structure, r²SCAN, the screened hybrid HSE06 and the GGA PBEsol give each one's binding energy as the difference of two total energies (ΔSCF), without and with a whole core hole. Its electron leaves the cell, the valence electrons relax, and the atoms and the other core electrons are held. The hole has no spin, and there is no spin–orbit coupling. Such an energy holds a constant of the PAW file, so only its shift is given, from a reference in the same supercell. Our own code aligns each cell with the perfect one by its far atoms' core levels, and takes out the potential of a charged defect's images, as Kumagai and Oba's point charges (Phys. Rev. B 89, 195205) in the crystal's calculated static permittivity. The warm-ups start from neutral atoms' density, which in a charged cell draws a harmless warning from VASP's mixer (BRMIX).", "definitions": "A positive shift is to a higher binding energy. It's that between two peaks of one sample, with one Fermi level, in the limit of few defects. A defect that moves the Fermi level also moves all the peaks together, which isn't counted. A charged defect's own potential is counted, with no screening by free carriers or by a nearby defect of the other sign. The initial-state part is from the Kohn–Sham core level in the ground state, and the screening part is the rest, which is negative where the electrons screen the hole better than at the reference. The final state is the one that an SCF with a closed shell reached, and there are no satellites, widths or intensities. Few atoms lie beside a dilute defect, so a shift doesn't show that its peak could be seen. A small v is a vacancy.", "lab_check": "This method missed its lab check, whose mark was a mean miss of 25%. On 36 shifts of a host's atom with one or two known bonds changed, r²SCAN's mean miss was 0.63 eV, or 56% of the measured shifts' mean size (59% in HSE06 and 52% in PBEsol). Of the 34 that were measured at 0.3 eV or more, it gave 33 the right sign and 1 almost no shift, but it gave the smaller shift of Si–H in silicon the wrong sign. All are lines of O, C, Si, Ge or As, so no metal's line was checked, and none was measured at a lone defect in a bulk crystal. They are of the same bond at a surface, at an interface or in a film, where its strain, screening and charge differ. Our shift was too large in 13 of the 14 where our defect was charged (mostly O–H), and too small in 15 of the 22 where it was neutral. On 6 shifts between two forms of a guest, mostly in heavily doped or implanted samples, r²SCAN's mean miss was 2.55 eV (89%), with every sign right. Most of that miss is from two shifts in SiO₂ between forms of opposite charge, which it made about 2.5 times too large.", "known_error": "In our tests in r²SCAN, a cell about twice as large moved 35 shifts at 16 charged defects by a mean 0.02 eV (1.5% of their mean size) and at most 0.08, and 12 shifts at 6 neutral ones by a mean 0.04 eV (6%) and at most 0.15, at a deep defect in silicon. A cutoff of 600 eV with harder PAW files for the light elements moved 20 shifts by a mean 0.01 eV (0.7%). Like atoms' core levels in the perfect cells differ by up to 0.04 eV, and mostly by under 0.01, so a shift of under 0.1 eV means little. Searching 47 defects again, with three times the random moves, found a state that was over 0.1 eV lower at 5 of their 154 stable charges (3%), all in oxides.", "notes": ["Of the reference Pt_C(0): In the search for starts, another spin was too close to this closed shell to tell which is lower.", "With one k-point, atoms that should be alike beside a deep defect in silicon can differ in their places and shifts, and the most shifted of them is the one given. This host has shown the same error."], "lines": [{"line": "Pt 4f", "atom": "Pt1", "which": "the defect's own Pt", "neighbours_in_r²SCAN": "4 C at 1.85 Å", "against": "the line of Pt_C(0) in the same crystal", "no_value": {"r²SCAN": "With the core hole, the far atoms feel about half of the usual charge or less, by a rough test of ours. So unless a filled defect level is only polarised, the valence band may have given the defect much of an electron, leaving a hole spread over the cell, whose energy this cell can't give."}}, {"line": "C 1s", "atom": "C3", "which": "the C whose bonds the defect changes most, or one of several such, which is on or near a site of its own, 1.9 Å from the nearest part of the defect", "neighbours_in_r²SCAN": "3 C at 1.50 to 1.51 Å and 1 Pt at 1.85 Å", "against": "the line of C in the perfect crystal", "note": "With the hole the far atoms feel only part of the charge that they do of a hole in the perfect crystal (66% in r²SCAN and 63% in PBEsol). So some charge may have fallen towards that hole, or another final state may lie close by, and this shift is less sure.", "shift_eV": {"r²SCAN": 1.73, "HSE06": 1.89, "PBEsol": 1.69}, "agreement_between_methods": "The three methods agree on the sign. They span 0.20 eV, or 11% of their mean size.", "parts_in_r²SCAN_eV": {"initial_state": 2.26, "screening": -0.53}, "alignment_and_images_included_in_r²SCAN_eV": 1.35, "reference_sites_in_r²SCAN": [{"neighbours": "4 C at 1.54 Å"}]}], "structure_in_r²SCAN": {"shape": "One Pt lies on a 4-fold site of C, with 4 C at 1.85 Å.", "largest_force_eV_per_Å": 0.02, "triplet_above_the_closed_shell_at_this_structure_and_k_point_eV": 2.24, "nearest_and_most_shifted_atoms": {"columns": "atom, x, y and z (Å from the defect's middle), and initial-state shift (eV; C 1s and Pt 4f) from its own site in the perfect crystal, or for one of the defect's own atoms from its reference", "rows": ["Pt1 0.000 0.000 0.000 +3.63", "C2 -1.066 1.066 -1.077 +2.26", "C3 1.077 1.066 1.066 +2.26", "C4 -1.066 -1.077 1.066 +2.26", "C5 1.070 -1.071 -1.071 +2.26", "C6 0.015 1.821 1.821 +1.80", "C7 -1.822 1.821 -0.016 +1.80", "C8 -1.822 -0.016 1.821 +1.80", "C9 1.830 1.820 0.005 +1.81", "C10 1.830 0.005 1.820 +1.81", "C11 -0.006 1.820 -1.830 +1.81", "C12 -0.006 -1.830 1.820 +1.81", "C13 -1.821 0.005 -1.830 +1.81", "C14 -1.821 -1.830 0.005 +1.81", "C15 1.829 -0.015 -1.829 +1.78", "C16 1.829 -1.830 -0.015 +1.78"]}, "references": {"Pt_C(0)": "One Pt lies on a 4-fold site of C, with 8 C at 1.84 to 2.44 Å."}, "primitive_cell_Å": ["0.0000 1.7799 -1.7799", "-1.7799 -1.7799 0.0000", "0.0000 1.7799 1.7799"], "supercell_matrix": [[-3, 0, 3], [-3, 0, -3], [-3, -6, -3]], "nearest_image_Å": 10.7}, "run_times": ["r²SCAN relaxation in VASP, with core levels and a triplet's single point, 2 runs (216 atoms): 215 to 420 s each on 16 vCPUs (AMD EPYC).", "r²SCAN relaxation of the perfect cell in VASP, with core levels and Bader charges (216 atoms): 156 s on 16 vCPUs (AMD EPYC).", "r²SCAN single point in VASP, and its Bader charges in critic2 (216 atoms): 141 s on 16 vCPUs (AMD EPYC).", "r²SCAN single points without a core hole and with each, in VASP, from a semilocal warm-up, 3 runs (216 atoms): 167 to 322 s each on 16 vCPUs (AMD EPYC, Intel Xeon).", "HSE06 single point without a core hole, in VASP, from a semilocal warm-up, 2 runs (216 atoms): 385 to 551 s each on 16 vCPUs (AMD EPYC).", "HSE06 single point with a core hole, in VASP, from a semilocal warm-up, 2 runs (216 atoms): 278 to 319 s each on 16 vCPUs (AMD EPYC, Intel Xeon).", "PBEsol single points without a core hole and with each, in VASP, from a semilocal warm-up, 2 runs (216 atoms): 156 to 164 s each on 16 vCPUs (AMD EPYC).", "PBEsol single point without a core hole, in VASP, from a semilocal warm-up (216 atoms): 80 s on 16 vCPUs (AMD EPYC)."]}